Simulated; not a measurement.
{"formula": "Ag8Ga6Sn", "space_group": "R-3", "property": "electric field gradients and quadrupole couplings", "method": {"name": "r²SCAN", "program": "dft", "known_error": "In our tests on 74 crystals, 83 quadrupole couplings of various elements lay typically 10% from the measured ones, and within 25% four times in five, though small ones can be far off."}, "notes": ["The gradients are for atoms at rest. Vzz is the tensor's principal value of largest size. A coupling is the size of eQVzz/h, for the isotope's tabulated quadrupole moment Q (Stone, IAEA, INDC(NDS)-0833, 2021). A site's number counts its element's sites in the structure's order.", "Spin–orbit coupling is left out, which can move the gradients at and beside Sn. In our tests it moved some heavy elements' by next to nothing, and Bi's in Bi₂Se₃ by over half.", "The remaining notes are on the crystal's structure and ground state.", "r²SCAN puts grey tin, the reference for Sn, about 0.1 eV per atom too far below white tin, the metal (against the real difference in Mehl et al., arXiv:2010.07168). So a metal's formation energy can be about 0.1 eV too high for each Sn atom, as our fit to measured intermetallics also finds, with a wide scatter. That changes its energy above the hull only where elemental Sn is a competing phase."], "caution": "Some of these results are doubtful; see the notes after them.", "structure": {"cell": {"a": 8.182, "c": 14.534}, "sites": [["Ag", "6c", 0, 0, 0.2062], ["Ag", "18f", 0.0117, 0.3244, 0.1291], ["Ga", "18f", -0.0007, 0.1964, 0.6326], ["Sn", "3a", 0, 0, 0]], "relaxed_in": "r²SCAN", "starting_structure": "a calculated one from the Alexandria database"}, "values": {"sites": {"Ag1": {"Vzz_1e21_V_per_m2": 1.56, "asymmetry": 0.0}, "Ag2": {"Vzz_1e21_V_per_m2": 2.38, "asymmetry": 0.92}, "Ga": {"Vzz_1e21_V_per_m2": -3.98, "asymmetry": 0.4, "Vzz_axis": "at 29° to its shortest bond (to Ag)", "isotope": "69Ga", "quadrupole_coupling_size_MHz": 16.5, "highest_NQR_line_MHz": 8.45}, "Sn": {"Vzz_1e21_V_per_m2": -11.9, "asymmetry": 0.0}}}, "ground_state": {"method": "r²SCAN", "program": "dft", "energy_above_hull_meV_per_atom": 104, "magnetic_order": "none"}, "notes_on_the_results": {"notes": ["By Löwdin's projections, Ga's p orbital along the axis of Vzz holds 0.83 electrons, and the two across it 0.70 each on average. These counts move charge from anions to cations, so they compare only between sites with like neighbours, and to about 0.03 electron. In our tests an imbalance of under 0.2 electron followed the gradient poorly.", "At Ag1, Ag2 and Sn, a coarser mesh of k-points may change the gradient by up to a quarter, or by 0.04 × 10²¹ V/m² where it is small.", "Where the asymmetry is near 1, Vzz's sign and axis say little."]}, "run_times": {"this_property": ["r²SCAN single point with electric field gradients, 2 runs (15 atoms): 20 s (400 k-points) and 48 s (704 k-points) on 16 vCPUs (Intel Xeon).", "r²SCAN single point (15 atoms, 400 k-points): 30 s on 16 vCPUs (Intel Xeon).", "Together these used 26 vCPU-minutes."]}}